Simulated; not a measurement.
{"formula": "SrMoO4", "space_group": "Cmcm", "property": "relaxed structure and formation energy", "method": {"name": "r²SCAN", "program": "dft", "known_error": "On oxides and halides in our tests, it missed measured formation enthalpies by 0.07 eV per atom and volumes by 1% on average. Its competing phases and elements may have used any of our builds. Put on one zero, their energies agreed within 0.13 meV per atom in nine of ten, but about one magnetic run in fifty ended in another state."}, "notes": ["A learned potential took the relaxation's first steps, and DFT finished it. No distortion of lower symmetry was looked for, except any that an order of spins or orbitals brings, so the crystal may be unstable against one.", "The hull is built from a list of measured and predicted phases of these elements, in the same method. Most of those were relaxed by a learned potential and then loosely by DFT, which in a few left the potential's cell as it was.", "In our tests the cohesive energies of 22 transition metals missed by 0.4 eV per atom on average, and a compound carries its elements' errors in proportion.", "A label such as O1 counts that element's sites, in the structure's order.", "The formation energy is relative to fcc Sr (ferromagnetic in r²SCAN, unlike the real metal; the moments lower that metal by about 8 meV per Sr atom), bcc Mo and O₂ molecules.", "In a wide-gap oxide of Ti, V, Nb, Ta, Mo or W, the gap in r²SCAN is typically 0 to 15% below the measured edge of absorption, by our tests."], "structure": {"cell": {"a": 7.632, "b": 6.79, "c": 7.669}, "sites": [["Sr", "4c", 0, 0.1236, 0.25], ["Mo", "4c", 0, 0.6313, 0.25], ["O", "8f", 0, 0.2106, 0.5669], ["O", "8g", 0.1847, 0.474, 0.25]], "relaxed_in": "r²SCAN", "before_relaxation": {"source": "a calculated one from the Open Quantum Materials Database", "space_group": "Cmcm", "cell": {"a": 7.486, "b": 6.685, "c": 7.556}, "sites": [["Sr", "4c", 0, 0.1125, 0.25], ["Mo", "4c", 0, 0.6169, 0.25], ["O", "8f", 0, 0.2215, 0.5622], ["O", "8g", 0.1898, 0.4547, 0.25]]}}, "values": {"formation_energy_eV_per_atom": -2.707, "energy_above_hull_meV_per_atom": 64, "cohesive_energy_eV_per_atom": 5.84, "band_gap_eV": 4.38, "gap_is_direct": true, "least_direct_gap_eV": 4.38, "density_g_per_cm3": 4.14, "volume_Å3_per_atom": 16.56, "magnetic_order": "none", "dimensions_of_bonding": 3, "is_polar": false, "nearest_neighbours_Å": {"Mo–O": 1.77, "Sr–O": 2.5}, "neighbours": {"Sr": "8 O at 2.50 to 2.77 Å [SrO₈ triangular dodecahedron]", "Mo": "4 O at 1.77 Å [MoO₄ tetrahedron, angles 105 to 112°]", "O1": "1 Mo at 1.77 Å and 2 Sr at 2.50 and 2.67 Å", "O2": "1 Mo at 1.77 Å and 2 Sr at 2.61 and 2.77 Å"}, "shortest_distances_of_other_pairs_Å": {"Sr–Mo": 3.34}, "lowest_mixture_of_other_formulas": [{"formula": "Sr3MoO6", "space_group": "P1", "share_of_atoms": 0.556, "formation_energy_eV_per_atom": -2.873, "structure_is_by_analogy": true}, {"formula": "MoO3", "space_group": "P2_1/c", "share_of_atoms": 0.444, "formation_energy_eV_per_atom": -2.069, "structure_is_from": "the Materials Project"}], "energy_above_that_mixture_meV_per_atom": -192}, "measured": ["Measured on SrMoO4 (tetragonal, I41/a): density 4.701 g/cm³ (298 K).", "Measured on SrMoO4 (I41/a): density 4.662 g/cm³ (298 K).", "Measured on SrMoO4 (scheelite, I41/a): density 4.662 g/cm³.", "Measured on SrMoO4 (tetragonal, I41/a): formation enthalpy -1559 kJ/mol, or -2.693 eV/atom.", "Measured on SrMoO4 (I41/a): formation enthalpy -1549 kJ/mol (298 K, Kubaschewski's thermochemical tables).", "Measured on SrMoO4 (I41/a): formation enthalpy -1544 kJ/mol.", "Measured on SrMoO4 (I41/a): volume 14.71 Å³/atom (diffraction).", "Measured on SrMoO4 (I41/a): volume 14.64 Å³/atom (298 K, diffraction)."], "notes_on_the_results": {"notes": ["Through its 8 O, Sr shares edges with 2 Sr and 2 Mo, and corners with 4 Sr and 4 Mo. Through its 4 O, Mo shares edges with 2 Sr, and corners with 4 Sr.", "The crystal lies 64 meV per atom above another structure of this formula, one from the Materials Project in space group I4_1/a. That structure has a formation energy of −2.772 eV per atom and 14.6 Å³ per atom, and is listed with 12 atoms in its primitive cell. On its own mesh of k-points, that structure's gap is 4.2 eV in r²SCAN. The Materials Project or the COD lists a sample in that space group.", "The MoO₃ in the mixture lies 28 meV per atom below a measured form, which is in space group Pnma (COD 9014987).", "No moments survive from a start with parallel spins.", "The band gap is direct, at the zone-boundary point k = (1, 0, 0). Here k is in the reciprocal axes of the conventional cell."]}, "run_times": {"relaxation_and_ground_state": ["The learned potential PET-MAD, first guess at the structure, which DFT may not use (12 atoms): 14 s on 4 vCPUs (AMD EPYC).", "r²SCAN single point, 2 runs (12 atoms): 12 s (63 k-points, spin-polarised) and 13 s (192 k-points) on 4 vCPUs (AMD EPYC).", "r²SCAN relaxation (12 atoms, 63 k-points, 5 steps): 16 s on 4 vCPUs (AMD EPYC).", "r²SCAN single point with band energies, 2 runs (12 atoms, 63 k-points): 8 s (bands at 4 k-points) and 12 s (bands at 55 k-points) on 4 vCPUs (AMD EPYC).", "Together these used 5.0 vCPU-minutes."]}}